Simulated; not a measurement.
{"material": "amorphous As₁₇Te₈₃", "family": "selector and phase-change alloys", "design": {"base": "Te", "second": "As", "second_percent": 17, "third": null, "third_percent": 0, "fourth": null, "fourth_percent": 0}, "nominal_atomic_percent": {"As": 17.0, "Te": 83.0}, "method": "One cell of this glass. A learned potential (a NEP) made a melt of about 100 atoms at 1400 K. The DFT code then cooled it on r²SCAN+rVV10's own forces, from 1200 to 300 K at 14 K/ps under 0.3 GPa, at Γ, with large-core PAW datasets, a cutoff of 300 eV, a smearing of 0.15 eV, steps of 12 fs and a loose convergence of the electrons. It then relaxed the atoms and the volume at 0 K, with its usual datasets. One cell's values scatter about the glass's. The load was chosen to bring six trial glasses near their measured densities when a learned potential cooled them. So fast a quench leaves more disorder than a real glass has, and the composition may really crystallise or unmix. The DFT code calculated the cells in r²SCAN+rVV10 at Γ, without spin. A cell counts as relaxed if no force is over 0.15 eV/Å. A learned potential proposes how the ions follow a strain or a field, and directions in which it slides are pinned. That can leave one cell's modulus a fifth too high. The moduli are Voigt's averages, an upper bound. Neighbours are counted within 0.4 Å of the sum of their covalent radii but not across four-membered rings, and their means are over the atoms. The mean bond length averages each kind of bond's median. The formation energy is from the elements' crystals, in the same build and at the same cutoff but on their own k-meshes, with no correction. The electrons' responses are plain r²SCAN's. ε∞ and the Born charges are by perturbation theory, on a shifted 2×2×2 mesh. The spectrum is the DFT code's, of independent electrons on a 2×2×2 mesh, with the empty bands raised by HSE06's shift. Tauc's line is fitted where α is 100,000 to 400,000 per cm. The index is at 1550 nm, from that spectrum alone. The index leaves out the defects' absorption, below the Tauc gap or under 0.25 eV in r²SCAN. From that cut up to the foot of the range of Tauc's fit, or to 0.2 eV above the cut if that is higher, ε₂ is capped by a curve of Tauc's form, (1 − cut/E)², which is scaled to meet the spectrum there, so that ε₂ falls to zero with no step. That shape is a choice. The cut, and the share of ε₂ that the cap keeps, are the whole glass's. A nearly gapless cell's index can be a fifth from the others'. In plain r²SCAN this cell's gap is 0.78 eV at Γ, but 0.50 eV on the spectrum's mesh, so a gap at Γ overstates its band gap.", "check_against_measurements": "None of these values has been checked against measurements.", "atoms_in_the_cell": {"As": 18, "Te": 85}, "density_g_per_cm3": 5.445, "youngs_modulus_gpa": null, "mean_coordination": 2.272, "mean_bond_length_angstrom": 2.741, "formation_energy_ev_per_atom": 0.113, "static_dielectric_constant": 24.321, "refractive_index": 4.22, "tauc_gap_ev": 0.829, "bulk_modulus_gpa": null, "shear_modulus_gpa": null, "electronic_dielectric_constant": 15.985, "hse06_gap_between_levels_at_gamma_ev": 1.116, "failures": [], "structure_relaxed_by_dft": {"cubic_cell_side_angstrom": 15.494, "positions_angstrom": {"As": [[3.033, 8.07, 1.71], [1.114, 0.417, 0.125], [4.293, 1.791, 8.554], [4.383, 13.935, 5.767], [1.553, 10.35, 9.835], [5.526, 14.872, 14.505], [4.555, 7.799, 10.769], [4.862, 6.381, 1.673], [12.048, 8.818, 1.183], [13.258, 5.775, 3.172], [1.238, 7.638, 7.402], [14.018, 10.354, 7.346], [3.12, 11.187, 15.122], [12.441, 8.11, 3.542], [7.6, 1.628, 8.913], [14.87, 2.141, 0.644], [5.937, 0.0, 8.091], [2.159, 12.076, 11.553]], "Te": [[0.602, 2.143, 11.767], [14.799, 5.871, 12.465], [10.3, 2.824, 11.026], [0.515, 3.579, 7.243], [10.608, 10.883, 2.055], [14.994, 8.857, 3.538], [7.588, 5.87, 13.303], [10.286, 5.392, 8.422], [0.24, 11.79, 13.296], [4.857, 1.505, 0.399], [9.751, 0.265, 9.466], [9.883, 7.272, 1.01], [4.687, 1.999, 11.191], [10.938, 4.58, 3.468], [9.552, 11.514, 14.514], [4.793, 6.177, 13.873], [0.396, 12.892, 2.296], [9.895, 9.456, 7.176], [2.096, 6.115, 5.44], [13.221, 10.412, 9.861], [11.95, 2.051, 7.452], [12.132, 11.253, 13.391], [8.013, 10.918, 4.463], [9.951, 2.942, 15.309], [13.74, 6.512, 9.968], [7.592, 5.308, 9.196], [8.41, 12.947, 8.16], [9.114, 0.727, 13.722], [6.133, 14.843, 3.96], [15.347, 14.688, 12.629], [13.518, 4.154, 6.305], [3.64, 11.835, 4.301], [14.082, 7.772, 6.805], [4.933, 9.644, 0.792], [8.674, 8.478, 14.24], [9.225, 11.394, 10.302], [1.721, 11.478, 6.279], [13.383, 5.756, 0.542], [12.306, 13.032, 9.701], [11.968, 13.24, 1.304], [9.32, 1.088, 2.616], [7.896, 14.675, 0.246], [8.183, 12.889, 12.426], [3.589, 4.243, 2.561], [12.124, 14.194, 3.916], [2.634, 2.032, 14.148], [9.35, 14.458, 4.425], [4.036, 10.54, 8.829], [1.854, 7.442, 14.869], [3.602, 8.494, 4.875], [6.338, 12.341, 2.674], [2.538, 0.348, 5.644], [10.827, 5.129, 12.858], [12.68, 8.585, 13.466], [11.966, 1.834, 3.508], [15.071, 12.684, 4.833], [0.602, 5.157, 0.294], [11.252, 7.461, 11.252], [5.616, 13.776, 10.091], [6.006, 3.225, 3.404], [12.629, 0.72, 0.411], [14.59, 14.533, 9.154], [4.218, 11.007, 12.792], [11.868, 10.888, 5.945], [8.124, 2.193, 6.395], [3.515, 14.98, 11.498], [10.219, 6.877, 6.11], [15.284, 10.273, 1.227], [7.656, 4.401, 0.246], [15.214, 1.838, 3.232], [13.798, 0.018, 6.67], [4.138, 5.273, 11.334], [12.978, 2.544, 10.181], [2.374, 0.895, 2.44], [7.5, 7.707, 10.485], [12.723, 15.184, 13.222], [4.346, 7.878, 8.143], [1.792, 8.176, 11.199], [5.891, 7.337, 3.931], [6.489, 11.474, 6.703], [1.074, 5.651, 9.139], [13.832, 3.284, 12.916], [2.329, 0.054, 8.459], [6.634, 4.491, 5.868], [3.816, 13.595, 0.55]]}}, "notes_on_the_results": {"why_null": "Values of youngs_modulus_gpa, bulk_modulus_gpa and shear_modulus_gpa that aren't known to be sound are left out."}, "run_times": ["melt and quench on a learned NEP in LAMMPS, and an anneal on PET-MAD-S 1.6, of which only 4 hot melts are used here, 6 runs (97 to 104 atoms): 600 to 1,588 s each on 4 vCPUs (AMD EPYC, Intel Xeon).", "r²SCAN+rVV10 dynamics in the DFT code, for one of a quench's four stages, 16 runs (97 to 104 atoms): 140 to 259 s each on one H100.", "r²SCAN+rVV10 relaxation, 4 runs (97 to 104 atoms): 166 to 643 s each on 8 vCPUs (AMD EPYC, Intel Xeon).", "r²SCAN optical spectrum and HSE06 levels in the DFT code, 4 runs (97 to 104 atoms): 139 to 224 s each on 16 vCPUs (AMD EPYC, Intel Xeon).", "r²SCAN+rVV10 elastic constants in the DFT code, with the ions' moves proposed by the learned potential PET-MAD-S 1.6, 4 runs (97 to 104 atoms): 277 to 792 s each on 16 vCPUs (AMD EPYC, Intel Xeon).", "r²SCAN response to a field in the DFT code, 4 runs (97 to 104 atoms): 27 to 54 s each on one H100.", "r²SCAN+rVV10 force constants in the DFT code, along moves proposed by the learned potential PET-MAD-S 1.6, 4 runs (97 to 104 atoms): 131 to 200 s each on 16 vCPUs (AMD EPYC, Intel Xeon)."]}